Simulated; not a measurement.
{"formula": "Na4CdU3N8", "space_group": "R-3m", "property": "point defect", "of": {"defect": "O on N's site", "site": ["N", "18h", 0.1482, 0.8518, 0.1037]}, "method": {"name": "HSE06 supercell at one k-point, with the atoms held where r²SCAN left them after a search in PBEsol, and corrected for its size", "program": "VASP 6.6.1, with our DFT code for the band gap and the permittivities, and pydefect 0.10.1 for the correction"}, "notes": ["Charges from +1 to −1 were calculated, in a supercell of 64 atoms whose images lie 9.7 Å apart. There, at one mean-value k-point, away from Γ, VASP relaxed eleven defect structures with PBEsol, and then, with r²SCAN, the best at each charge that the defect held. A relaxation stops, often at its first step in the second functional, once it is predicted to gain under 4 meV more in the first or 8 meV in the second, and that gain is counted. One that runs out of steps may have up to 50 meV left. The size correction (after Kumagai and Oba) uses a static permittivity of 9 to 30 by axis. Of two sites it is on the one that is lowest at a charge of +1, by 0.38 eV in PBEsol. Its other charges were started only there, and on another site its levels may differ.", "Only the nearest neighbours are listed, so longer bonds may be left out.", "The remaining notes are on the crystal's structure and ground state.", "One of its competing phases is an azide, and r²SCAN makes azides too stable beside N₂. So an azide can seem stable though the real one would release energy by giving off N₂.", "In our tests against measurement, r²SCAN bound U₂N₃ too strongly, by 0.12 to 0.15 eV per atom, though it had UN's formation energy right.", "With spin–orbit coupling a gap in r²SCAN is usually too narrow, so it needn't be nearer the real one than the gap without."], "caution": "Some of these results are doubtful; see the notes after them.", "values": {"host_band_gap_eV": 2.27, "stable_charges": [1, 0], "transition_levels": [{"charges": "+1/0", "above_valence_band_eV": 1.24, "below_conduction_band_eV": 1.04}]}, "structure": {"cell": {"a": 6.901, "c": 16.82}, "sites": [["Na", "3a", 0, 0, 0], ["Na", "9e", 0.5, 0, 0], ["Cd", "3b", 0, 0, 0.5], ["U", "9d", 0.5, 0, 0.5], ["N", "6c", 0, 0, 0.23], ["N", "18h", 0.1482, 0.8518, 0.1037]], "relaxed_in": "r²SCAN", "starting_structure": "a calculated one from the Alexandria database"}, "ground_state": {"method": "r²SCAN", "program": "our DFT code", "energy_above_hull_meV_per_atom": 27, "magnetic_order": "none"}, "notes_on_the_results": {"notes": ["VASP then ran HSE06 on two of the defect's structures and on the perfect cell, with the atoms held. Those are the states that were stable in r²SCAN or might become so, and the hybrid hasn't tested any other charge. The valence-band top is the perfect cell's highest level, moved by r²SCAN's step from its k-point to the true top, and the gap of 2.3 eV is HSE06's by our DFT code. These values leave out spin–orbit coupling, which narrows the ground state's gap by 0.21 eV.", "As the Fermi level rises through the gap, the defect's charge goes from +1 to 0. (+1/0) lies 1.24 eV above the valence-band top and 1.04 eV below the conduction-band bottom. No negative state was found to be stable in the gap.", "Counting from the valence-band top, the study from r²SCAN's energies, in the same gap, has (+1/0) at 1.25 eV.", "At a charge of +1, it has 2 U at 2.24 Å, 3 Na at 2.38 to 2.69 Å and 1 Cd at 2.63 Å, where N had 2 U at 2.17 Å, 1 Cd at 2.45 Å and 3 Na at 2.49 to 2.74 Å. At a charge of 0, with one unpaired electron and 89% of the atoms' spin on one U, it has 2 U at 2.23 to 2.28 Å, 3 Na at 2.39 to 2.67 Å and 1 Cd at 2.62 Å, where N had 2 U at 2.17 Å, 1 Cd at 2.45 Å and 3 Na at 2.49 to 2.74 Å.", "Much of the conduction-band bottom lies on U, whose 5f levels r²SCAN misplaces, so the defect's levels are less sure than usual. At a charge of −1 the extra electrons spread widely from each of the search's usual starting structures that settled in PBEsol, whose conduction band lies too low. A DX centre isn't ruled out.", "The remaining notes are on the crystal's structure and ground state.", "At its size, the gap in r²SCAN is typically 20 to 40% too narrow, by our tests, and can be under half the real one."], "on_the_method": {"known_error": "Twenty donors' levels were 0.13 eV from measured ones on average, but the eight deeper than 0.1 eV were 0.3 off and the worst 1.2."}}, "run_times": {"this_property": ["Our DFT code, r²SCAN single point (16 atoms, 50 k-points): 9 s on 4 vCPUs (Intel Xeon).", "Our DFT code, HSE06 single point (16 atoms, 4×4×4 k-mesh): 36 s on 16 vCPUs (Intel Xeon).", "Our DFT code, r²SCAN single point with band energies (16 atoms, 108 k-points, bands at 4 k-points): 18 s on 4 vCPUs (Intel Xeon).", "Our DFT code, r²SCAN DFPT Γ-point phonons, permittivity and Born charges with their ground state (16 atoms, 98 k-points, 256-point k-mesh for the field's response in a reduced basis): 19 min on 16 vCPUs (Intel Xeon).", "pydefect, finite-size charge corrections, 11 runs: 2 to 3 s each on 4 vCPUs, summing to 24 s.", "Its runs, timed or not, include those on the perfect crystal, and the semilocal search for the defect's structures."]}}